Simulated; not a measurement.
{"formula": "BaPt5", "space_group": "P6/mmm", "property": "plasma frequency and Fermi velocity", "method": {"name": "r²SCAN", "program": "The DFT code and BoltzTraP2 26.3.1", "known_error": "In our tests on 28 metals, its plasma frequencies missed the measured ones by 13% in the median and were mostly too high, most of all in the magnets Fe and FeSn, at 1.7 and 2.6 times the measured."}, "notes": ["BoltzTraP2 interpolated the bands from 2376 irreducible k-points. The sums over the Fermi surface are at 300 K, without spin–orbit coupling. The plasma frequency is Drude's, unscreened. All electrons are taken to have one mean free path λ, which isn't calculated. Correlations that make electrons heavier are left out."], "values": {"plasma_frequency_eV": 4.28, "rms_fermi_velocity_1e5_m_per_s": 5.14, "resistivity_times_mean_free_path_1e-16_ohm_m2": 14.8, "lowest_plasma_frequency_eV": 4.01, "highest_plasma_frequency_eV": 4.78, "resistivity_times_mean_free_path_along_best_axis_1e-16_ohm_m2": 11.6, "resistivity_times_mean_free_path_along_worst_axis_1e-16_ohm_m2": 17.2}, "structure": {"cell": {"a": 5.572, "c": 4.323}, "sites": [["Ba", "1a", 0, 0, 0], ["Pt", "2c", "1/3", "2/3", 0], ["Pt", "3g", 0.5, 0, 0.5]], "relaxed_in": "r²SCAN", "starting_structure": "a calculated one from the Materials Project"}, "ground_state": {"method": "r²SCAN", "program": "dft", "energy_above_hull_meV_per_atom": 0, "magnetic_order": "none"}, "notes_on_the_results": {"notes": ["The plasma frequency is 4.01 eV in the ab plane and 4.78 along c, with a root mean square of 4.28.", "The resistivity times λ is 17.2 × 10⁻¹⁶ Ω m² in the ab plane and 11.6 along c, with a harmonic mean of 14.8."]}, "run_times": {"this_property": ["r²SCAN single point with band energies, 2 runs (6 atoms, 441 k-points): 13 s (bands at 72 k-points) and 19 s (bands at 152 k-points) on 4 vCPUs (Intel Xeon).", "r²SCAN single point with band energies, 8 runs (6 atoms, 441 k-points): from 4 s (bands at 320 k-points) to 31 s (bands at 1,188 k-points) on 16 vCPUs, summing to 2.0 min.", "BoltzTraP2, band interpolation and Boltzmann transport, 5 runs (6 atoms, 6 bands): from 6 s (72 irreducible k-points) to 51 s (2,376 irreducible k-points) on 4 vCPUs (Intel Xeon), summing to 83 s.", "Together these used 39 vCPU-minutes."]}}